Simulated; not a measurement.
{"formula": "Sr2FeWO6", "space_group": "P-1", "property": "electric field gradients and quadrupole couplings", "method": {"name": "r²SCAN+U (U = 2.5 eV on Fe and 3 eV on W)", "program": "dft", "known_error": "In our tests on 74 crystals, none a known magnet or with a U, 83 quadrupole couplings lay typically 10% from the measured ones, but small ones can be far off, and in four salts with nearly degenerate d orbitals Fe's Mössbauer splittings were mostly 1.6 to 3 times too large."}, "notes": ["The gradients are for atoms at rest. Vzz is the tensor's principal value of largest size. A coupling is the size of eQVzz/h, for the isotope's tabulated quadrupole moment Q (Stone, IAEA, INDC(NDS)-0833, 2021). A site's number counts its element's sites in the structure's order.", "Spin–orbit coupling is left out, which can move the gradients at and beside W. In our tests it moved some heavy elements' by next to nothing, and Bi's in Bi₂Se₃ by over half.", "We haven't compared a gradient at W with measurement, so the known error doesn't cover it.", "The gradients are those of the magnetic state, whose order, uneven filling of the orbitals or slight distortion can give a site a gradient or an asymmetry that the structure's symmetry forbids. Where it makes a site's atoms differ, the largest is given. An NQR line leaves out the hyperfine field of that order, which would split it.", "The remaining notes are on the crystal's structure and ground state.", "In our tests on oxides, the gap in r²SCAN with a U missed measured ones by 0.5 eV on average, and was about as often too wide as too narrow.", "r²SCAN+U can choose the wrong magnetic order, or give one to a crystal that really has none."], "caution": "The crystal's structure or ground state is in some doubt; see the notes after the results.", "structure": {"cell": {"a": 5.578, "b": 5.693, "c": 9.709, "alpha": 89.21, "beta": 73.24, "gamma": 60.29}, "sites": [["Sr", "2i", 0.2516, 0.3795, 0.1265], ["Sr", "2i", 0.2516, 0.8745, 0.6219], ["Fe", "1a", 0, 0, 0], ["Fe", "1g", 0, 0.5, 0.5], ["W", "2i", 0.495, 0.2479, 0.7515], ["O", "2i", 0.211, 0.1439, 0.8463], ["O", "2i", 0.2294, 0.6526, 0.3475], ["O", "2i", 0.2659, 0.5912, 0.8802], ["O", "2i", 0.287, 0.0929, 0.3793], ["O", "2i", 0.2732, 0.4173, 0.6194], ["O", "2i", 0.299, 0.9139, 0.1165]], "relaxed_in": "r²SCAN+U (U = 2.5 eV on Fe and 3 eV on W)", "starting_structure": "a calculated one from the Materials Project"}, "values": {"sites": {"Sr1": {"Vzz_1e21_V_per_m2": -4.42, "asymmetry": 0.2, "isotope": "87Sr", "quadrupole_coupling_size_MHz": 32.6, "highest_NQR_line_MHz": 5.41}, "Sr2": {"Vzz_1e21_V_per_m2": -4.04, "asymmetry": 0.28, "isotope": "87Sr", "quadrupole_coupling_size_MHz": 29.8, "highest_NQR_line_MHz": 4.94}, "Fe1": {"Vzz_1e21_V_per_m2": 15.6, "asymmetry": 0.06}, "Fe2": {"Vzz_1e21_V_per_m2": 15.4, "asymmetry": 0.04}, "W": {"Vzz_1e21_V_per_m2": -1.98, "asymmetry": 0.49}, "O1": {"Vzz_1e21_V_per_m2": 2.83, "asymmetry": 0.16, "Vzz_axis": "towards a neighbouring Fe", "isotope": "17O", "quadrupole_coupling_size_MHz": 1.75, "highest_NQR_line_MHz": 0.523}, "O2": {"Vzz_1e21_V_per_m2": 1.84, "asymmetry": 0.06, "Vzz_axis": "towards a neighbouring W", "isotope": "17O", "quadrupole_coupling_size_MHz": 1.14, "highest_NQR_line_MHz": 0.342}, "O3": {"Vzz_1e21_V_per_m2": 1.88, "asymmetry": 0.29, "Vzz_axis": "towards a neighbouring W", "isotope": "17O", "quadrupole_coupling_size_MHz": 1.17, "highest_NQR_line_MHz": 0.344}, "O4": {"Vzz_1e21_V_per_m2": 1.97, "asymmetry": 0.22, "Vzz_axis": "along its bonds to Fe and W", "isotope": "17O", "quadrupole_coupling_size_MHz": 1.22, "highest_NQR_line_MHz": 0.363}, "O5": {"Vzz_1e21_V_per_m2": 2.72, "asymmetry": 0.32, "Vzz_axis": "along its bonds to Fe and W", "isotope": "17O", "quadrupole_coupling_size_MHz": 1.69, "highest_NQR_line_MHz": 0.496}, "O6": {"Vzz_1e21_V_per_m2": 1.93, "asymmetry": 0.39, "Vzz_axis": "at 17° to its shortest bond (to W)", "isotope": "17O", "quadrupole_coupling_size_MHz": 1.19, "highest_NQR_line_MHz": 0.348}}}, "ground_state": {"method": "r²SCAN+U", "program": "dft", "energy_above_hull_meV_per_atom": 0, "magnetic_order": "antiferromagnetic"}, "notes_on_the_results": {"notes": ["By Löwdin's projections, O1's p orbital along the axis of Vzz holds 1.64 electrons, and the two across it 1.70 each on average; O4's p orbital along the axis of Vzz holds 1.64 electrons, and the two across it 1.68 each on average; O5's p orbital along the axis of Vzz holds 1.65 electrons, and the two across it 1.70 each on average. These counts move charge from anions to cations, so they compare only between sites with like neighbours, and to about 0.03 electron. In our tests an imbalance of under 0.2 electron followed the gradient poorly.", "The remaining notes are on the crystal's structure and ground state.", "The lowest calculated mixture of competing phases rests on the fitted energy of Fe, with which that metal's compounds are usually off by 0.1 eV for each of its atoms, and seldom by over 0.3. Alloys and other metal-rich compounds of Fe are left out in r²SCAN+U, and one of them might lower the mixture.", "The electrons with a U may settle in several states, and this is the lowest that a search found in this cell."]}, "run_times": {"this_property": ["r²SCAN+U single point with electric field gradients (40 atoms, 84 k-points, spin-polarised): 2.8 min on 16 vCPUs (AMD EPYC).", "r²SCAN+U single point (40 atoms, 84 k-points, spin-polarised): 2.6 min on 16 vCPUs (AMD EPYC).", "Together these used 86 vCPU-minutes."]}}